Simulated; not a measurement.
{"formula": "C2O2Cl4", "space_group": "P2_1/c", "property": "Bader charges", "method": {"name": "r²SCAN+rVV10, with Bader's analysis of the density", "program": "our DFT code", "known_error": "In our tests on over 100 crystals, our DFT code's and VASP's mean charges of an element differed by 0.01 e in the median, and by about 0.3 e at most, in perchlorates, where our DFT code's match a calculation with all the electrons."}, "notes": ["Sites are numbered by element in the order of the structure's list, and are given only where an element's atoms differ by 0.05 e or more.", "A Bader charge is not an oxidation state: in a salt it's usually smaller, and in an alloy it also counts how the atoms share the space.", "Our own script averages the atoms' charges, and gives any maximum of the density on a bond between two like atoms of a non-metal or metalloid to those atoms.", "The remaining notes are on the crystal's structure and ground state.", "In a crystal of molecules, the gap in r²SCAN+rVV10 was typically 35 to 45% narrower than by G₀W₀ in our tests."], "structure": {"cell": {"a": 5.46, "b": 14.031, "c": 8.992, "beta": 113.01}, "sites": [["C", "4e", 0.06, 0.185, 0.4039], ["C", "4e", 0.1368, 0.5457, 0.2484], ["O", "4e", 0.0794, 0.0909, 0.3753], ["O", "4e", 0.1254, 0.7357, 0.1614], ["Cl", "4e", 0.0287, 0.073, 0.7476], ["Cl", "4e", 0.1951, 0.5983, 0.4377], ["Cl", "4e", 0.3575, 0.2797, 0.0537], ["Cl", "4e", 0.4258, 0.5482, 0.2048]], "relaxed_in": "r²SCAN+rVV10", "starting_structure": "a measured one from the Crystallography Open Database"}, "values": {"mean_charges_e": {"C": 1.37, "O": -1.14, "Cl": -0.12}, "charges_of_unlike_sites_e": {"C1": 1.84, "C2": 0.9, "O1": -1.09, "O2": -1.18}, "mean_basin_volumes_Å3": {"C": 5.0, "O": 15.0, "Cl": 29.2}}, "ground_state": {"method": "r²SCAN+rVV10", "program": "our DFT code", "energy_above_hull_meV_per_atom": 91, "magnetic_order": "none"}, "notes_on_the_results": {"notes": ["The remaining notes are on the crystal's structure and ground state.", "Its volume ends 5% smaller than in the measured structure from which it began. The calculation leaves out thermal and zero-point expansion.", "An estimate puts this formula's other structure higher. It rests on a stored DFT result in our DFT code's r²SCAN, shifted by a fit to the scale of our DFT code's r²SCAN+rVV10. Only the shift depends on a structure that a learned potential relaxed."]}, "run_times": {"this_property": ["Our DFT code, r²SCAN+rVV10 single point with Bader charges (32 atoms, 72 k-points): 20 s on 16 vCPUs (AMD EPYC)."]}}